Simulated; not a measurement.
{"formula": "PrTa3O9", "space_group": "P2_1/m", "property": "refractive index and optical absorption", "method": {"name": "r²SCAN by independent particles, moved to HSE06's gap, without excitons, local fields, phonons or spin–orbit coupling", "program": "our DFT code"}, "notes": ["The 4f electrons of Pr are held in the core, so every transition from or to them is missing, and the real crystal can absorb light below these onsets.", "The onsets share the error of HSE06's gap. In our tests on 35 oxides of early transition metals to which it gave over 4 eV, HSE06's gap was always wider than the measured one, mostly an edge of absorption, by 1.0 eV on average.", "Coordinates of k are in the reciprocal axes of the conventional cell.", "The remaining notes are on the crystal's structure and ground state.", "Pr is calculated as trivalent, with its 4f electrons held in the core, so their moment and levels are left out. Its PAW file is pslibrary's, regenerated with an added f projector that was set by agreement with VASP.", "Pr's filled 4f level can really lie above the anions' bands, and narrow the gap greatly.", "The gap in r²SCAN is usually too narrow, unless a real 4f level lies inside it.", "The ground state's values with spin–orbit coupling are our DFT code's without it, plus the changes that VASP finds in r²SCAN, since our DFT code can't add it with our PAW files that hold 4f electrons in the core."], "caution": "Some of these results are doubtful; see the notes after them.", "structure": {"cell": {"a": 5.44, "b": 7.571, "c": 8.215, "beta": 92.42}, "sites": [["Pr", "2e", 0.0331, 0.25, 0.4337], ["Ta", "2a", 0, 0, 0], ["Ta", "4f", 0.4743, 0.0072, 0.6995], ["O", "2e", 0.0831, 0.25, 0.9856], ["O", "2e", 0.3565, 0.25, 0.6623], ["O", "2e", 0.4452, 0.25, 0.3115], ["O", "4f", 0.1561, 0.5535, 0.7876], ["O", "4f", 0.2681, 0.5367, 0.4672], ["O", "4f", 0.316, 0.5476, 0.1223]], "relaxed_in": "r²SCAN", "starting_structure": "a measured one from the Crystallography Open Database"}, "values": {"refractive_index_at_long_wavelengths": 2.12, "electronic_permittivity": 4.49, "refractive_index_at_589_nm": 2.17, "refractive_index_at_589_nm_by_polarisation": {"at 16° from c": 2.11, "at 19° from a": 2.18, "along b": 2.22}, "birefringence_at_long_wavelengths": 0.103, "birefringence_at_589_nm": 0.118, "abbe_number": 30, "onset_of_direct_absorption_at_1_per_μm_eV": 4.97, "onset_above_band_gap_eV": 0.2, "onset_of_direct_absorption_at_10_per_μm_eV": 5.13, "direct_absorption_at_589_nm_per_μm": 0, "efficiency_of_an_ideal_solar_cell_0.5_μm_thick_by_direct_absorption_percent": 0.0}, "ground_state": {"method": "r²SCAN", "program": "our DFT code", "energy_above_hull_meV_per_atom": 0, "magnetic_order_without_4f_moments": "none"}, "notes_on_the_results": {"notes": ["Every transition is moved up by 1.04 eV, which makes the least direct gap 4.92 eV, as in HSE06. The band gap in HSE06 is 4.77 eV, and without phonons nothing is absorbed between the two.", "The transition across r²SCAN's least direct gap, at the zone-boundary point k = (0, 0, 0.5), is forbidden or nearly so: its Kane energy 2|p|²/m is under 0.01 eV. The first transition at that point whose mean Kane energy is 1 eV or more lies 0.10 eV higher.", "Some polarisation reaches 1 per μm at 4.95 eV, and at 5.17 eV all of them do, a spread of 0.22 eV. The first polarisation lies along b and the last at 38° from a, 90° apart.", "Up to 12 eV, the mean ε₂, smoothed, has peaks of 6.6 at 6.6 eV and 4.5 at 11.2 eV.", "Spin–orbit coupling, which is left out, narrows the least direct gap by an estimated 0.07 eV, and may move the onsets by as much."], "on_the_method": {"known_error": "We have no test with 4f electrons held in the core, and in our tests on 54 other crystals with direct gaps over 1.2 eV, it missed the refractive index measured below the gap by 3% on average."}}, "run_times": {"this_property": ["Our DFT code, HSE06 single point with band energies (26 atoms, 16 k-points, bands at 8 k-points): 1.7 min on 16 vCPUs (AMD EPYC).", "Our DFT code, r²SCAN single point with independent-particle optics, 2 runs (26 atoms, 54 k-points): 40 s (1 k-point for the optics, 84 empty bands) and 23 min (115 empty bands) on 4 vCPUs (Intel Xeon 6975P-C).", "Together these used 2.0 vCPU-hours."]}}